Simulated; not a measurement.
{"formula": "K3InAs2", "space_group": "Ibam", "property": "relaxed structure and formation energy", "method": {"name": "r²SCAN+rVV10", "program": "dft"}, "notes": ["A learned potential took the relaxation's first steps, and DFT finished it. No distortion of lower symmetry was looked for, except any that an order of spins or orbitals brings, so the crystal may be unstable against one.", "The hull is built from a list of measured and predicted phases of these elements, in the same method. Most of those were relaxed by a learned potential and then loosely by DFT, which in a few left the potential's cell as it was.", "A label such as K1 counts that element's sites, in the structure's order.", "The formation energy is relative to bcc K, fcc In and grey As.", "Our list of phases has no other structure of this formula, so none was compared."], "caution": "Some of these results are doubtful; see the notes after them.", "structure": {"cell": {"a": 7.742, "b": 14.763, "c": 6.914}, "sites": [["K", "4a", 0, 0, 0.25], ["K", "8j", 0.2056, 0.3192, 0], ["In", "4b", 0.5, 0, 0.25], ["As", "8j", 0.1936, 0.6001, 0]], "relaxed_in": "r²SCAN+rVV10", "before_relaxation": {"source": "a calculated one, made by putting other elements into a structure from the Materials Project or the Crystallography Open Database and relaxing it with the learned potential PET-OMat", "space_group": "Ibam", "cell": {"a": 7.929, "b": 15.056, "c": 7.057}, "sites": [["K", "4a", 0, 0, 0.25], ["K", "8j", 0.1921, 0.3159, 0], ["In", "4b", 0.5, 0, 0.25], ["As", "8j", 0.1935, 0.5982, 0]]}}, "values": {"formation_energy_eV_per_atom": -0.604, "energy_above_hull_meV_per_atom": 0, "cohesive_energy_eV_per_atom": 2.53, "band_gap_eV": 0.96, "gap_is_direct": false, "least_direct_gap_eV": 0.97, "density_g_per_cm3": 3.21, "volume_Å3_per_atom": 32.92, "magnetic_order": "none", "dimensions_of_bonding": 3, "is_polar": false, "nearest_neighbours_Å": {"In–As": 2.72, "K–As": 3.29}, "neighbours": {"K1": "4 As at 3.29 Å [KAs₄, with angles of 88, 117 and 127°]", "K2": "4 As (1 at 3.31, 1 at 3.33 and 2 at 3.66 Å) and 2 In at 3.56 Å [KAs₄, with angles of 82, 109, 125 and 142°; 1 more As at 4.15 Å]", "In": "4 As at 2.72 Å [InAs₄ tetrahedron, angles 101 to 114°]", "As": "2 In at 2.72 Å (79° apart) and 6 K at 3.29 to 3.66 Å"}, "shortest_distances_of_other_pairs_Å": {"K–K": 3.46, "In–In": 3.46}, "lowest_mixture_of_other_formulas": [{"formula": "K6InAs3", "space_group": "P1", "share_of_atoms": 0.556, "formation_energy_eV_per_atom": -0.576, "structure_is_by_analogy": true}, {"formula": "K3In2As3", "space_group": "Cmce", "share_of_atoms": 0.444, "formation_energy_eV_per_atom": -0.592, "structure_is_from": "the Materials Project"}], "energy_above_that_mixture_meV_per_atom": -21}, "notes_on_the_results": {"notes": ["Through its 4 As, In shares edges with 2 In. That count leaves out K.", "The relaxed crystal is itself among the listed phases, one built by analogy with a form of K₃InP₂.", "No moments survive from a start with parallel spins.", "The band gap is indirect, from a point near k = (0, 0.43, 0) to Γ. At their nearest, the two edges' k-points lie 0.18 Å⁻¹ apart. The least direct gap lies at Γ. Here k is in the reciprocal axes of the conventional cell.", "At its size, the gap in r²SCAN+rVV10 is typically 20 to 40% too narrow, by our tests, and can be under half the real one."], "on_the_method": {"known_error": "On compounds with a large volume per atom in our tests, it missed measured formation enthalpies by 0.06 eV per atom and volumes by 1.7% on average. Its competing phases and elements may have used any of our builds. Put on one zero, their energies agreed within 0.13 meV per atom in nine of ten, but about one magnetic run in fifty ended in another state."}}, "run_times": {"relaxation_and_ground_state": ["r²SCAN+rVV10 single point, 2 runs (12 atoms): 24 s (96 k-points) and 73 s (32 k-points, spin-polarised) on 4 vCPUs.", "r²SCAN+rVV10 relaxation (12 atoms, 48 k-points, 5 steps): 37 s on 4 vCPUs (Intel Xeon Platinum 8488C).", "r²SCAN+rVV10 single point with band energies, 2 runs (12 atoms, 72 k-points): 11 s (bands at 17 k-points) and 52 s (bands at 80 k-points) on 4 vCPUs.", "Together these used 13 vCPU-minutes."]}}